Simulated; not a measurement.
{"formula": "RbNdO2", "space_group": "R-3m", "property": "band gap under pressure", "method": {"name": "r²SCAN, from cells of slightly less and more volume with the shape and atoms relaxed, at 0 K", "program": "our DFT code", "known_error": "In our tests of r²SCAN on nine mostly stiff crystals without moments, the gap's dE/d ln V was on average 1.0 eV from the measured one and its dE/dP 7 meV per GPa, though a soft crystal's error per GPa can be many times that; none of those tests used our PAW files with 4f in the core."}, "notes": ["With 4f held in the core, the band edges are those of the other electrons, and the real crystal may have a 4f level between them.", "The remaining notes are on the crystal's structure and ground state.", "Nd is calculated as trivalent, with its 4f electrons held in the core, so their moment and levels are left out. Its PAW file is pslibrary's, regenerated with an added f projector that was set by agreement with VASP.", "The gap in r²SCAN is usually too narrow, but the 4f levels that are left out, above all Pr's and Tb's, can really lie inside a wide gap, and make the real one narrower still."], "caution": "Some of these results are doubtful; see the notes after them.", "structure": {"cell": {"a": 3.647, "c": 19.679}, "sites": [["Rb", "3a", 0, 0, 0], ["Nd", "3b", 0, 0, 0.5], ["O", "6c", 0, 0, 0.2275]], "relaxed_in": "r²SCAN", "starting_structure": "a measured one from the Crystallography Open Database"}, "values": {"gap_slope_with_pressure_meV_per_GPa": 3.4, "gap_slope_with_log_volume_eV": -0.26, "least_direct_gap_slope_with_log_volume_eV": 0.66, "hydrostatic_bulk_modulus_GPa": 75.8}, "ground_state": {"method": "r²SCAN", "program": "our DFT code", "energy_above_hull_meV_per_atom": 0, "band_gap_eV": 3.85, "magnetic_order_without_4f_moments": "none"}, "notes_on_the_results": {"notes": ["With 2% less and more volume (steps of 0.02 in ln V), and the shape and atoms relaxed, the pressure changes by +1.59 and −1.44 GPa, which is a bulk modulus of 75.8 GPa. Each 1% of volume changes a by 0.27% and c by 0.46%.", "The r²SCAN gap changes by +3 meV when squeezed and by −7 meV when stretched, so dE/d ln V is −0.26 eV and dE/dP is 3.4 meV per GPa. The two sides differ, so that slope is rough.", "The least direct gap changes by −16 meV when squeezed and by +11 meV when stretched, so its dE/d ln V is 0.66 eV and its dE/dP is −8.7 meV per GPa.", "A slope of under 1 eV in the volume is within the method's error, so even its sign is unsure."]}, "run_times": {"this_property": ["Our DFT code, r²SCAN relaxation in a fixed cell, 5 runs (4 atoms, 500 k-points): from 7 s (1 step) to 16 s (3 steps) on 4 vCPUs (AMD EPYC), summing to 55 s.", "Our DFT code, r²SCAN single point with band energies, 3 runs (4 atoms, 196 k-points, bands at 35 k-points): 4 to 11 s each on 4 vCPUs (AMD EPYC), summing to 20 s.", "Together these used 5.0 vCPU-minutes."]}}